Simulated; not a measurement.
{"formula": "PbMoO4", "space_group": "I4_1/a", "property": "the optical frequencies, with the atoms that move in each", "method": {"name": "lattice dynamics at Γ, starting from the crystal as relaxed in r²SCAN0", "program": "our DFT code", "run_in": "r²SCAN0", "as_run": ["Our DFT code calculated the vibrations at Γ by perturbation theory in r²SCAN0, for the relaxed crystal. The force constants come from a coarser k-mesh than usual, and are corrected by the change that r²SCAN shows between the two."], "in_general": "The harmonic frequencies at the zone centre of the primitive cell are calculated in the ground state's own method and magnetic order, for a metal or an insulator. They leave out the longitudinal shift, anharmonicity and the rest of the zone, so they can't show that a crystal is stable. Against 15 or more crystals' measurements, r²SCAN's and HSE06's highest frequency was typically 2 or 3% off, more if soft. Our DFT code gives the force constants, or VASP the forces on displaced atoms, from which our own scripts take them. The scripts impose the crystal's symmetry and the acoustic sum rule, and find the modes."}, "notes": ["Our DFT code calculated the vibrations at Γ by perturbation theory in r²SCAN0, for the relaxed crystal. The force constants come from a coarser k-mesh than usual, and are corrected by the change that r²SCAN shows between the two."], "values": {"lowest_optical_vibration_at_Γ_in_cm⁻¹": 57, "highest_vibration_at_Γ_without_the_longitudinal_shift_in_cm⁻¹": 937}, "structure": {"origin_choice": 2, "cell": {"a": 5.436, "c": 12.018}, "sites": [["Pb", "4a", 0, 0.25, 0.125], ["Mo", "4b", 0, 0.25, 0.625], ["O", "16f", 0.1365, 0.0177, 0.7058]], "relaxed_in": "r²SCAN0", "starting_structure": "a measured one from the Crystallography Open Database"}, "notes_on_the_results": {"notes": ["Optical vibrations at Γ in cm⁻¹, each with the element that has the largest share of its kinetic energy: 57 (×2, 94% Pb), 62 (43% Pb), 67 (76% Pb), 75 (×2, 37% O), 79 (55% Mo), 109 (×2, 48% O), 114 (×2, 89% O), 181 (100% O), 198 (×2, 81% O), 225 (100% O), 270 (85% O), 312 (×2, 81% O), 326 (100% O), 329 (100% O), 370 (97% O), 374 (×2, 92% O), 384 (95% O), 404 (100% O), 784 (×2, 76% O), 791 (80% O), 794 (×2, 76% O), 810 (74% O), 936 (100% O), 937 (100% O). In a polar crystal these are the transverse frequencies.", "Each element's frequency in cm⁻¹, if one of its atoms moved in every primitive cell, all in step, with the other atoms held, as a root mean square over sites and directions: Pb 67, Mo 410 and O 498. The root mean square of all the frequencies at Γ, with the three acoustic ones as zero, is 440 cm⁻¹."]}, "run_times": {"this_calculation": ["Our DFT code, r²SCAN0 DFPT Γ-point phonons with their ground state (12 atoms, 3×3×3 k-mesh): 4.5 min on 16 vCPUs (Intel Xeon).", "Our DFT code, r²SCAN DFPT Γ-point phonons with their ground state, 2 runs (12 atoms): 37 s (3×3×3 k-mesh) and 1.8 min (75 k-points) on 16 vCPUs (Intel Xeon).", "Together these used 1.8 vCPU-hours."]}}